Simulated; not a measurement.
{"material": "amorphous Ge₄₉Sb₇Se₂₂Te₂₂", "nominal_atomic_percent": {"Ge": 49.0, "Sb": 7.0, "Se": 22.0, "Te": 22.0}, "how_its_cells_were_made": "A learned potential (a NEP) cooled 6 melts of about 100 atoms (starting temperature 1200 K) at 0.7 K/ps, under 0.3 GPa, and another, PET-MAD, annealed them. VASP, in r²SCAN+rVV10 without spin, then relaxed each glass's atoms and volume at 0 K. The melts were cooled under a load, which was chosen to bring six trial glasses near their measured densities. So fast a quench leaves more disorder than a real glass has, and the composition may really crystallise or unmix.", "cell": "Number 5 of 6. One cell's values scatter about the glass's.", "atoms_in_the_cell": {"Ge": 49, "Sb": 6, "Se": 22, "Te": 22}, "structure": {"method": "A learned potential's quench, last relaxed in r²SCAN+rVV10 by our DFT code.", "cubic_cell_side_angstrom": 14.051, "positions_angstrom": {"Ge": [[11.69, 6.57, 0.11], [2.63, 1.42, 11.43], [0.47, 11.68, 12.7], [1.62, 11.71, 5.07], [12.27, 4.44, 7.55], [12.45, 3.09, 1.49], [13.17, 4.12, 11.82], [10.95, 2.34, 8.27], [2.91, 0.4, 7.55], [5.25, 11.71, 11.42], [6.68, 10.64, 6.27], [0.04, 7.51, 9.5], [11.18, 5.7, 3.52], [10.8, 5.83, 6.04], [10.88, 2.17, 4.57], [12.46, 8.77, 8.06], [13.54, 5.14, 9.58], [3.87, 4.8, 6.36], [7.59, 9.89, 2.09], [6.95, 2.76, 8.48], [10.19, 14.0, 9.0], [9.23, 7.6, 6.91], [13.49, 9.38, 1.93], [4.29, 0.22, 2.22], [12.29, 11.15, 7.37], [0.31, 1.42, 6.82], [0.73, 6.53, 5.36], [6.87, 8.57, 0.16], [0.51, 10.59, 10.41], [3.22, 1.76, 3.9], [11.34, 11.69, 1.11], [8.88, 9.69, 5.61], [0.32, 7.19, 2.85], [0.68, 1.31, 9.59], [7.76, 1.82, 11.95], [4.98, 7.64, 11.04], [0.33, 3.95, 6.36], [9.72, 4.8, 13.72], [6.72, 6.93, 6.96], [8.84, 11.92, 1.5], [9.09, 1.6, 1.67], [9.01, 11.88, 11.96], [4.01, 8.87, 9.07], [10.46, 11.71, 5.52], [2.97, 3.79, 1.06], [7.08, 3.28, 4.4], [4.97, 2.53, 11.82], [6.73, 12.29, 8.15], [5.02, 8.84, 6.75]], "Sb": [[3.05, 6.33, 0.13], [7.58, 6.87, 10.9], [6.05, 12.64, 4.55], [7.13, 4.78, 12.76], [2.49, 8.79, 5.57], [1.7, 13.81, 1.38]], "Se": [[8.71, 8.32, 12.77], [11.65, 9.39, 0.36], [3.68, 12.44, 6.31], [12.55, 2.0, 10.6], [12.58, 7.77, 5.82], [8.65, 13.04, 3.58], [0.09, 5.87, 0.8], [8.31, 13.87, 10.59], [7.49, 12.82, 13.78], [12.78, 3.76, 3.93], [2.19, 7.43, 8.4], [0.55, 11.84, 7.28], [3.23, 10.95, 9.96], [2.73, 4.08, 3.41], [8.58, 3.4, 10.24], [10.3, 8.13, 8.98], [11.43, 0.92, 2.38], [11.2, 5.71, 11.78], [0.24, 8.47, 11.63], [11.97, 0.8, 6.47], [8.89, 13.11, 7.12], [8.71, 8.4, 3.53]], "Te": [[6.02, 6.2, 0.95], [3.42, 5.51, 11.55], [10.14, 2.2, 13.26], [5.21, 10.75, 2.65], [12.65, 11.4, 3.43], [11.85, 12.03, 9.82], [8.99, 4.24, 2.62], [1.72, 3.79, 8.84], [5.55, 5.16, 8.57], [4.68, 9.41, 13.01], [1.54, 10.32, 0.65], [2.88, 8.07, 2.86], [12.43, 13.22, 13.32], [7.32, 10.46, 10.07], [4.58, 0.43, 9.77], [0.92, 2.29, 0.29], [2.73, 13.15, 12.85], [8.71, 3.49, 6.54], [0.92, 0.54, 4.33], [4.58, 2.11, 6.15], [5.12, 2.27, 0.71], [5.95, 5.75, 4.73]]}}, "density": {"method": "The volume that VASP's r²SCAN+rVV10 gave after the learned potential's quench.", "known_error": "It was about 4% under the measured density in 32 chalcogenide glasses and films.", "g_per_cm3": 5.29}, "thermal_conductivity": {"method": "Calculated by the harmonic theory of Allen and Feldman, in r²SCAN+rVV10 without spin, by our plane-wave PAW DFT code. That relaxed the cell's atoms again at its volume, to 0.003 eV/Å, and found its force constants by perturbation theory, at 300 eV and Γ. They were interpolated to 4×4×4 wavevectors. The long-ranged forces of the Born charges are left out in this cell, where the filled and empty levels at that k-point, which may be a defect's, lie within 0.5 eV, and the levels there are smeared by 0.05 eV. A mode's diffusivity sums its couplings to the others by the heat flux, and we gave that sum's delta function a Gaussian's standard deviation of 0.37 meV, which is four spacings of the lower half of the modes. The modes have Bose–Einstein statistics, and the structure is frozen at every temperature. Anharmonicity, the long free paths of sound waves, any electrons' heat and a film's interfaces are left out.", "known_error": "It usually reads low, and it failed its check on changes. For about 35 chalcogenide glasses and films at room temperature, it gave a median of about 0.75 of the measured value, and 0.6 to 1.15 for eight in ten. Most bulk selenides read about 0.7, as did Ge₂Sb₂Te₅, the best-measured film, while one laboratory's films and two Te-rich glasses mostly read high. It followed the changes among bulk Ge–Ga–Se glasses, but among like tellurides it did worse than assuming none. Other temperatures are unchecked, and many such glasses soften or crystallise below 600 K.", "at_300_k_w_per_m_k": 0.196, "along_x_y_and_z_at_300_k_w_per_m_k": [0.197, 0.169, 0.223], "by_temperature_w_per_m_k": {"100 K": 0.177, "150 K": 0.188, "200 K": 0.193, "250 K": 0.195, "300 K": 0.196, "400 K": 0.197, "500 K": 0.198, "600 K": 0.198}}, "run_times": ["r²SCAN+rVV10 relaxation, perturbation theory and Allen–Feldman sums in our DFT code (99 atoms): 877 s on 16 vCPUs (AMD EPYC)."]}